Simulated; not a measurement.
{"formula": "AgCuS", "space_group": "Pnma", "property": "point defect", "of": {"defect": "Sm on Ag's site"}, "method": {"name": "DD-RSH-CAM supercell at one k-point, with the atoms held where r²SCAN left them after a search in PBEsol, and corrected for its size, with the 4f electrons of Sm held in the core, as many as Sm³⁺ has", "program": "VASP 6.6.1, with our DFT code for the band gap and the permittivities, and pydefect 0.10.1 for the correction", "known_error": "This sort of defect wasn't checked systematically, but donors' levels deeper than 0.1 eV were 0.4 eV from measured ones on average, and anion vacancies' 0.2 eV; any level at which the 4f shell of Sm gains or loses an electron is missing, and so is any charge that needs one."}, "notes": ["Charges from +2 to 0 were calculated, in a supercell of 48 atoms whose images lie 10.3 Å apart. There, at one mean-value k-point, away from Γ, VASP relaxed eleven defect structures with PBEsol, and then, with r²SCAN, the best at each charge that the defect held. A relaxation stops, often at its first step in the second functional, once it is predicted to gain under 4 meV more in the first or 8 meV in the second, and that gain is counted. One that runs out of steps may have up to 50 meV left. The size correction (after Kumagai and Oba) uses a static permittivity of 12 to 22 by axis.", "Only the nearest neighbours are listed, so longer bonds may be left out.", "The remaining notes are on the crystal's structure and ground state.", "A measured crystal that otherwise matches it is reported with a distortion to a lower symmetry, which the calculated one lacks.", "r²SCAN puts Cu's and Ag's filled d levels too high, so such a compound's gap is typically 0.6 to 1.1 eV too narrow, and can close."], "caution": "Some of these results are doubtful; see the notes after them.", "values": {"host_band_gap_eV": 1.35, "stable_charges": [2, 1, 0], "further_charges_may_be_stable": true, "transition_levels": [{"charges": "+2/+1", "above_valence_band_eV": null, "below_conduction_band_eV": null}, {"charges": "+1/0", "above_valence_band_eV": null, "below_conduction_band_eV": null}]}, "structure": {"cell": {"a": 8.156, "b": 3.98, "c": 6.577}, "sites": [["Ag", "4c", 0.0127, 0.25, 0.1787], ["Cu", "4c", 0.24, 0.25, 0.8015], ["S", "4c", 0.2268, 0.25, 0.4519]], "relaxed_in": "r²SCAN", "starting_structure": "a measured one from the Crystallography Open Database"}, "ground_state": {"method": "r²SCAN", "program": "our DFT code", "energy_above_hull_meV_per_atom": 17, "magnetic_order": "none"}, "notes_on_the_results": {"notes": ["VASP then ran DD-RSH-CAM on three of the defect's structures and on the perfect cell, with the atoms held. Those are the states that were stable in r²SCAN or might become so, and the hybrid hasn't tested any other charge. The valence-band top is the perfect cell's highest level, moved by r²SCAN's step from its k-point to the true top, and the gap of 1.3 eV is DD-RSH-CAM's by our DFT code. DD-RSH-CAM's share of exact exchange falls from 100% at short range to 10% at long range, which is the inverse of the crystal's electronic permittivity, and is half way between at 0.4 Å. In our tests DD-RSH-CAM gives Cu₂O its measured gap, but makes those of CuCl, CuBr and CuI 0.5 to 0.8 eV too wide.", "A carrier that is widely spread in r²SCAN isn't shown to be localised in the hybrid. In so small a cell its exchange with itself and the size correction then make its level too deep, so that isn't settled.", "As the Fermi level rises through the gap, the defect's charge goes from +2 to +1, then 0. (+2/+1) isn't settled, and came out 0.97 eV above the valence-band top and 0.38 eV below the conduction-band bottom. (+1/0) isn't settled, and came out 1.08 eV above the valence-band top and 0.27 eV below the conduction-band bottom. No negative state was found to be stable in the gap.", "Counting from the valence-band top, the study from r²SCAN's energies, in HSE06's gap of 1.2 eV, has (+2/+1) at 0.70 eV; (+1/0) at 0.97 eV. That puts (+2/+1) 0.52 eV and (+1/0) 0.25 eV below HSE06's conduction-band bottom.", "At a charge of +2, it has 4 S at 2.67 to 2.83 Å and 5 Cu at 2.96 to 3.22 Å, where Ag had 2 S at 2.50 Å and 5 Cu at 2.87 to 3.10 Å, and lies 0.4 Å off the site. At a charge of +1, with one unpaired electron, it has 4 S at 2.68 to 2.86 Å, 5 Cu at 2.95 to 3.23 Å and 1 Ag at 3.27 Å, where Ag had 2 S at 2.50 Å, 5 Cu at 2.87 to 3.10 Å and 1 Ag at 3.09 Å, and lies 0.4 Å off the site. At a charge of 0, it has 4 S at 2.71 to 2.81 Å, 4 Cu at 2.95 to 3.26 Å and 2 Ag at 3.29 Å, where Ag had 2 S at 2.50 Å, 4 Cu at 2.87 to 2.95 Å and 2 Ag at 3.09 Å, and lies 0.4 Å off the site, and one Cu atom has moved 0.8 Å away from the defect's site.", "The 4f electrons of Sm are held in the core, so any band edge, level or trapping that they would bring is left out. No run was made at a negative charge, since the search stops where PBEsol shows no level of the defect's own for more electrons, so such a state isn't ruled out.", "The remaining notes are on the crystal's structure and ground state.", "The crystal's relaxation began in space group Pmc2_1 with 12 atoms in the primitive cell, and ended within 0.03 Å of the higher symmetry of space group Pnma."]}, "run_times": {"this_property": ["Our DFT code, r²SCAN DFPT permittivity and Born charges with their ground state (12 atoms, 200 k-points, further k-points of its own for the field's response): 77 s on 16 vCPUs (AMD EPYC).", "Our DFT code, RPA@r²SCAN dielectric matrix at one q-point with its ground state (12 atoms, 2 k-points, 891 empty bands, 150 eV screening cutoff): 15 s on 16 vCPUs (AMD EPYC).", "Our DFT code, DD-RSH-CAM single point (12 atoms, 72 k-points): 72 s on 16 vCPUs (AMD EPYC).", "Our DFT code, DD-RSH-CAM's screened stand-in single point with band energies (12 atoms, 72 k-points, bands at 2 k-points): 1.8 min on 16 vCPUs (AMD EPYC).", "Our DFT code, r²SCAN single point (12 atoms, 54 k-points): 10 s on 4 vCPUs (AMD EPYC).", "Our DFT code, HSE06 single point with band energies (12 atoms, 72 k-points, bands at 2 k-points): 2.3 min on 16 vCPUs (AMD EPYC).", "Our DFT code, r²SCAN single point with band energies (12 atoms, 108 k-points, bands at 4 k-points): 13 s on 4 vCPUs (AMD EPYC).", "Our DFT code, r²SCAN DFPT Γ-point phonons, permittivity and Born charges with their ground state (12 atoms, 200 k-points, further k-points of its own for the field's response): 2.1 min on 16 vCPUs (AMD EPYC).", "pydefect, finite-size charge corrections, 10 runs: 2 to 4 s each on 4 vCPUs (AMD EPYC), summing to 35 s.", "Its runs, timed or not, include those on the perfect crystal, and the semilocal search for the defect's structures."]}}